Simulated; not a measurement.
{"formula": "Ba4OS3", "space_group": "Pmm2", "property": "large polarons", "method": {"name": "r²SCAN+rVV10, by Fröhlich's model and Feynman's solution of it, from the band masses, the Born charges and the vibrations at Γ, with the response to a field in r²SCAN", "program": "dft", "known_error": "In our tests on six simple semiconductors and halides, the electrons' coupling lay within 20% of the value that follows from measurements in five (listed by Devreese, arXiv:cond-mat/0004497) and was half of it in CuCl (whose measured phonon we took from memory), and holes, edges of d or f bands and compounds of Pb, Bi or Po weren't tested."}, "notes": ["The remaining notes are on the crystal's structure and ground state.", "The gap in r²SCAN+rVV10 is typically 20 to 30% too narrow, by our tests."], "caution": "Some of these results are doubtful; see the notes after them.", "values": {"electron_frohlich_coupling": null, "electron_polaron_binding_meV": null, "electron_polaron_mass_m_e": null, "hole_frohlich_coupling": null, "hole_polaron_binding_meV": null, "hole_polaron_mass_m_e": null, "mean_longitudinal_polar_phonon_meV": null}, "structure": {"cell": {"a": 4.336, "b": 8.769, "c": 6.343}, "sites": [["Ba", "1a", 0, 0, 0], ["Ba", "1b", 0, 0.5, 0.0538], ["Ba", "2h", 0.5, 0.2233, 0.5493], ["O", "1a", 0, 0, 0.603], ["S", "1b", 0, 0.5, 0.5554], ["S", "2h", 0.5, 0.2456, 0.0562]], "relaxed_in": "r²SCAN+rVV10", "starting_structure": "a calculated one from the Open Quantum Materials Database"}, "ground_state": {"method": "r²SCAN+rVV10", "program": "dft", "energy_above_hull_meV_per_atom": 87, "magnetic_order": "none"}, "notes_on_the_results": {"notes": ["A vibration at Γ is imaginary, at 53i cm⁻¹, so the crystal would distort. That vibration's kinetic energy is 67% O and 30% Ba. The model can't be solved with that vibration. ε∞, which doesn't depend on the vibrations, is 4.32.", "The remaining notes are on the crystal's structure and ground state.", "The crystal's relaxation began in space group Pm with 8 atoms in the primitive cell, and ended within 0.03 Å of the higher symmetry of space group Pmm2."]}, "run_times": {"this_property": ["r²SCAN+rVV10 finite-difference Γ-point phonons with their ground state (8 atoms, 72 k-points): 86 s on 16 vCPUs (Intel Xeon).", "r²SCAN DFPT permittivity and Born charges with their ground state (8 atoms, 72 k-points, further k-points of its own for the field's response): 17 s on 16 vCPUs (Intel Xeon).", "r²SCAN+rVV10 single point with band energies, 6 runs (8 atoms, 54 k-points): from 17 s (bands at 7 k-points) to 38 s (bands at 56 k-points) on 4 vCPUs (Intel Xeon), summing to 2.3 min.", "Together these used 37 vCPU-minutes."]}}